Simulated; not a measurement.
{"formula": "Ca7H12Cl2", "space_group": "P-6", "property": "lattice thermal conductivity", "of": {"temperature_K": 300}, "method": {"name": "the phonons' Boltzmann equation with three-phonon, four-phonon and isotope scattering, and wave-like tunnelling between branches, on forces from r²SCAN", "program": "The DFT code, phono3py 4.13 and FourPhonon 1.3, with our own scripts for the force constants", "known_error": "In our test of r²SCAN near 300 K on 44 crystals that are bonded in three dimensions, it lay typically 13% above single crystals' measured values and 50% above polycrystals', and one in ten was off by a factor of 2. None of those was a metal or a magnet, or held hydrogen."}, "notes": ["The crystal is taken as perfectly ordered, and any mixing of its elements on one kind of site, as in a solid solution, would usually lower the conductivity, and greatly if their masses differ widely.", "The conductivity is a mean over directions, for the perfect lattice as it is at 0 K, whether or not that survives to this temperature.", "The force constants were fitted to the forces in 68 randomly displaced supercells, with Born charges found by perturbation theory with r²SCAN.", "The strongest bonds set the cubic forces' share, which says little of a loosely held atom.", "The carriers' medians are weighted by the heat that each mode carries, and that of the free path needn't be the product of the other two. These medians follow whichever modes still carry the heat, so more scattering can raise them.", "Branches are counted from the lowest at each wavevector.", "The phonons' mesh has 325 wavevectors, and a listed mode's share of the heat is that of all its equivalent wavevectors together. The modes nearest Γ also stand for the longer waves that the mesh misses, so their shares, and those of the lowest frequencies, depend on the mesh.", "Tunnelling between branches is in the conductivity, and is left out of the shares of the heat and of the medians.", "Hydrogen's zero-point motion is large, and its effect on the force constants is left out. In our test, r²SCAN gave LiH 1.5 times its measured conductivity, and NaH 3 times a pressed pellet's.", "An element's sites are numbered in the order in which the structure lists them.", "Wavevectors q are in the reciprocal axes of the conventional cell.", "The remaining notes are on the crystal's structure and ground state.", "The gap in r²SCAN is typically 20 to 30% too narrow, by our tests."], "values": {"conductivity_W_per_m_K": 7.3, "conductivity_by_axis_W_per_m_K": {"a": 5.9, "b": 5.9, "c": 10}, "isotopically_pure_conductivity_W_per_m_K": 7.7, "conductivity_in_100_nm_grains_W_per_m_K": 5.3, "conductivity_by_axis_within_one_100_nm_grain_W_per_m_K": {"a": 4.0, "b": 4.0, "c": 7.8}, "frequency_below_which_heat_is_carried_in_100_nm_grains_cm-1": {"50%": 107, "90%": 176}, "percent_of_heat_by_the_lowest_three_branches_in_100_nm_grains": 55, "lattice_thermal_diffusivity_mm2_per_s": 4.1, "isochoric_heat_capacity_MJ_per_m3_K": 1.77, "heat_carriers": {"median_free_path_nm": 26, "median_speed_km_per_s": 3.4, "median_lifetime_ps": 8.4, "percent_of_heat_capacity_that_carries_half_the_heat": 2.1}, "frequency_below_which_heat_is_carried_cm-1": {"50%": 98, "90%": 165}, "percent_of_heat_by_frequency_cm-1": {"0 to 40": 6, "40 to 60": 18, "60 to 80": 15, "80 to 100": 11, "100 to 120": 18, "120 to 140": 13, "140 to 160": 7, "160 to 180": 4, "180 to 200": 2, "over 200": 5}, "percent_of_heat_by_branch": {"1": 19, "2": 18, "3": 25, "4": 6, "5": 7, "6": 4, "7 to 63": 20}, "modes_that_carry_the_most_heat": [{"branch": 3, "at": "q = (1/5, 0, 0)", "equivalent_wavevectors": 6, "frequency_cm-1": 54, "speed_km_per_s": 6.3, "lifetime_ps": 22, "percent_of_heat": 6.8}, {"branch": 2, "at": "q = (1/5, 0, 1/13)", "equivalent_wavevectors": 12, "frequency_cm-1": 45, "speed_km_per_s": 4.0, "lifetime_ps": 24, "percent_of_heat": 4.8}, {"branch": 3, "at": "q = (1/5, 0, 1/13)", "equivalent_wavevectors": 12, "frequency_cm-1": 71, "speed_km_per_s": 6.2, "lifetime_ps": 9.4, "percent_of_heat": 4.4}, {"branch": 1, "at": "q = (1/5, 0, 0)", "equivalent_wavevectors": 6, "frequency_cm-1": 33, "speed_km_per_s": 4.0, "lifetime_ps": 27, "percent_of_heat": 3.3}, {"branch": 1, "at": "q = (1/5, 0, 1/13)", "equivalent_wavevectors": 12, "frequency_cm-1": 44, "speed_km_per_s": 3.9, "lifetime_ps": 14, "percent_of_heat": 2.6}, {"branch": 3, "at": "q = (0, 0, 1/13)", "equivalent_wavevectors": 2, "frequency_cm-1": 48, "speed_km_per_s": 6.6, "lifetime_ps": 26, "percent_of_heat": 2.5}, {"branch": 3, "at": "q = (1/5, 0, 2/13)", "equivalent_wavevectors": 12, "frequency_cm-1": 104, "speed_km_per_s": 5.4, "lifetime_ps": 8.4, "percent_of_heat": 2.4}, {"branch": 3, "at": "q = (1/5, 1/5, 1/13)", "equivalent_wavevectors": 12, "frequency_cm-1": 100, "speed_km_per_s": 5.1, "lifetime_ps": 8.8, "percent_of_heat": 2.3}], "heat_capacity_weighted_anharmonic_linewidth_percent_of_frequency": 1.7, "cubic_forces_at_classical_thermal_displacements_percent_of_harmonic": 19, "four_phonon_percent_of_heat_carrying_phonons_scattering": 11, "tunnelling_percent_of_conductivity": 4}, "structure": {"cell": {"a": 9.296, "c": 3.664}, "sites": [["Ca", "1a", 0, 0, 0], ["Ca", "3j", 0.4112, 0.1054, 0], ["Ca", "3k", 0.1149, 0.7181, 0.5], ["H", "3j", 0.1174, 0.2752, 0], ["H", "3j", 0.4232, 0.3647, 0], ["H", "3k", 0.0476, 0.4386, 0.5], ["H", "3k", 0.2152, 0.1144, 0.5], ["Cl", "1c", "1/3", "2/3", 0], ["Cl", "1f", "2/3", "1/3", 0.5]], "relaxed_in": "r²SCAN", "starting_structure": "a calculated one from the Materials Project"}, "ground_state": {"method": "r²SCAN", "program": "dft", "energy_above_hull_meV_per_atom": 0, "magnetic_order": "none"}, "notes_on_the_results": {"notes": ["The conductivity would be 17% higher without four-phonon scattering, and 2% lower in the relaxation-time approximation.", "Our own correction for the longest sound waves, which phono3py's mesh samples poorly, gives 12% of the conductivity.", "The grains' walls are taken to scatter every phonon. The conductivity in grains includes 0.30 W/(m K) of tunnelling, which was calculated again with the walls' scattering added to the modes' widths. The values by axis within one grain include tunnelling.", "Tunnelling isn't calculated again for the mean values without four-phonon scattering and with one isotope of each element, but is held at 0.30 W/(m K).", "By the fitted force constants, the lowest optical mode at Γ is 109 cm⁻¹, moving the atoms mostly along c, with 92% of its kinetic energy on Ca (76% on Ca1 and 15% on Ca2); and the lowest mode of the waves that double the cell, at M, is 79 cm⁻¹, moving the atoms mostly along c, with 75% of its kinetic energy on Ca (34% on Ca2 and 32% on Ca3) and 23% on Cl (17% on Cl1). A mode can be low because its atoms are heavy, so these shares needn't show which atom is held most loosely.", "A separate calculation of its harmonic spectrum, by frozen waves, found no imaginary mode at its own wavevectors."]}, "run_times": {"this_property": ["Drawing of randomly displaced supercells: 3 s on 4 vCPUs (AMD EPYC).", "r²SCAN single point, 72 runs: from 6 s (105 atoms, 2 k-points) to 16 s (105 atoms, 2×2×2 k-mesh) on 16 vCPUs (AMD EPYC), summing to 12 min.", "r²SCAN DFPT permittivity and Born charges with their ground state (21 atoms, 63 k-points, further k-points of its own for the field's response): 15 s on 16 vCPUs (AMD EPYC).", "phono3py and FourPhonon, phonon Boltzmann transport with three-phonon scattering and randomly sampled four-phonon processes, after a fit of force constants to given forces (21 atoms, 325 three-phonon q-points): 4.7 min on 16 vCPUs (Intel Xeon).", "Together these used 4.4 vCPU-hours."]}}